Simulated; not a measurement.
{"formula": "Sc6Co5Al", "space_group": "Immm", "property": "magnetocrystalline anisotropy and orbital moments", "method": {"name": "r²SCAN with spin–orbit coupling, in the projected form, by second variation, summed by tetrahedra", "program": "dft", "known_error": "On 20 ferromagnetic metals in our tests, given their measured structures and orders, it had the measured easy direction for 16 and the anisotropy constant within a factor of two for 10, but another order can reverse its sign. r²SCAN has no unique form for spins that can tilt. On 60 random magnets with small cells, in the DFT code but with smearing, older PAW data and coarser k-meshes, the spin–orbit part in its multicollinear form, which we trust less, differed from the projected form's by a median of 21%, and had the other sign for 6. In the projected form, second variation came within 10% of self-consistent runs for 56 of the 58 of those that had both."}, "notes": ["The anisotropy is for 0 K, and includes the dipolar energy. We haven't tested the orbital moments against measurements.", "An element's sites are numbered as they come in the structure.", "The remaining notes are on the crystal's structure and ground state.", "r²SCAN puts the magnetic metals Cr, Fe and Co too low in energy beside many of their compounds, so one that has been made can seem unstable, most of all where that element is among its competing phases.", "r²SCAN can give a metal moments that are too large, or that the real one lacks, and can choose the wrong order."], "values": {"anisotropy_constant_MJ_per_m3": 0.016, "anisotropy_energy_meV_per_magnetic_atom": 0.004, "easy_axis": "a", "hard_axis": "b", "direction_is_clear_of_the_k_point_error": true, "spin_magnetisation_T": 0.16, "orbital_moments_μB": {"spins along a": {"Sc1": -0.006, "Sc2": -0.007, "Co1": 0.052, "Co2": 0.049, "Co3": 0.055}, "spins along c": {"Sc1": -0.005, "Sc2": -0.009, "Co1": 0.051, "Co2": 0.047, "Co3": 0.054}}}, "structure": {"cell": {"a": 4.519, "b": 6.451, "c": 13.529}, "sites": [["Sc", "4g", 0, 0.2315, 0], ["Sc", "8l", 0, 0.2588, 0.3273], ["Co", "2b", 0, 0.5, 0.5], ["Co", "4i", 0, 0, 0.1668], ["Co", "4j", 0.5, 0, 0.3404], ["Al", "2c", 0.5, 0.5, 0]], "relaxed_in": "r²SCAN", "starting_structure": "a calculated one from the Alexandria database"}, "ground_state": {"method": "r²SCAN", "program": "dft", "energy_above_hull_meV_per_atom": 26, "magnetic_order": "ferromagnetic"}, "notes_on_the_results": {"notes": ["Spin–orbit coupling is added to the collinear state by second variation. In r²SCAN the spin moments within atomic spheres are Sc1 −0.30, Sc2 −0.32, Co1 1.37, Co2 1.34, Co3 1.45, Al −0.05 μB. The magnetic atoms are taken to be those of Co1, Co2 and Co3.", "The easiest direction is a. Spins along c cost 0.0040 meV per magnetic atom more, and along b, the hardest, 0.0054. The barrier between the first two is K = 0.0164 MJ/m³, to within about 0.0021 from the k-points and how they are summed.", "In meV per magnetic atom, the energy along c less that along a is made of +0.0047 from spin–orbit coupling in second variation with smearing, −0.0007 from removing the smearing and +0.0000 from the dipolar fields between the atoms (without a sample's shape). Half the change in each element's spin–orbit energy is Sc +0.0023, Co +0.0022, Al +0.0002. That splits what two elements cause together equally between them, and would add up to the first part if second order were exact.", "Orbital moments are means over a site's atoms, projected on orthogonalised (Löwdin) atomic orbitals, in second variation, and positive where parallel to the atom's spin.", "The anisotropy field 2|K|/M would be 0.264 T and the hardness 0.92, but no field, magnetic hardness or energy product is given as a value where μ₀M is under 0.2 T.", "The dipolar part is summed over the spin density of the run without spin–orbit coupling. It leaves out each atom's field on itself, taking an atom to be all the points that lie nearest to it. With touching spheres as the atoms, it would be +0.0001 meV per magnetic atom, in place of +0.0000.", "In its projected form, r²SCAN sees the spin density only along the direction that is being tested, so a tilt of the spins away from that direction has no exchange field.", "The finest k-mesh has 1,944 points. The directions' energies are summed on it by tetrahedra, which have no smearing but converge more slowly with the k-mesh. The density, the spin and orbital moments and the elements' shares have a Gaussian smearing of 0.1 eV. The PAW data and the cutoff, of 561 eV, are the defaults of the DFT code."]}, "run_times": {"this_property": ["r²SCAN single point (12 atoms, 243 k-points, spin-polarised): 32 s on 4 vCPUs (Intel Xeon).", "NumPy and SciPy, dipolar sum over the spin density: 6 s on 4 vCPUs (Intel Xeon).", "r²SCAN single point with force-theorem magnetic anisotropy, continued from the converged state (12 atoms, 243 k-points, 1,944-point k-mesh for the non-self-consistent bands, spin-polarised): 5.0 min on 4 vCPUs (Intel Xeon).", "Together these used 22 vCPU-minutes."]}}